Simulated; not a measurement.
{"formula": "InSbS3", "space_group": "Pnma", "property": "core-level binding energy in X-ray photoemission", "of": {"line": "S 2p3/2"}, "method": {"name": "HSE06 without the valence electrons' spin–orbit coupling, with a core electron taken out of one atom in a supercell of 60 atoms, and the valence electrons relaxed (ΔSCF)", "program": "dft", "known_error": "In our tests without moments, this calculation in HSE06 missed 25 measured lines of B to Ti by 0.45 eV on average, mostly on the low side."}, "notes": ["The hole leaves the supercell charged. The DFT code adds 0.21 eV for its periodic images, with the electrons' permittivity of 7.5 to 9.2 that it gives in r²SCAN.", "Counted from the valence band's top, an energy tells as much of that top as of the atom's charge, and a spectrum that is counted from the Fermi level would lie higher.", "The sites of S are numbered as the structure lists them, and a value without a site is the mean over its atoms.", "The energies are the calculation's own, with no measured line to set their scale. In the supercell, the DFT code's search for a lower state of the electrons was off. Satellites, vibrations and surfaces are left out.", "The remaining notes are on the crystal's structure and ground state.", "The gap in r²SCAN+rVV10 is typically 20 to 30% too narrow, by our tests."], "caution": "The crystal's structure or ground state is in some doubt; see the notes after the results.", "values": {"binding_energy_from_the_valence_band_top_eV": 159.95, "binding_energy_from_the_valence_band_top_by_site_eV": {"S1": 159.57, "S2": 160.0, "S3": 160.26}, "counted_from": "the valence band's top"}, "structure": {"cell": {"a": 9.325, "b": 3.824, "c": 13.277}, "sites": [["In", "4c", 0.1526, 0.25, 0.0438], ["Sb", "4c", 0.0268, 0.25, 0.6505], ["S", "4c", 0.001, 0.25, 0.8833], ["S", "4c", 0.1587, 0.25, 0.484], ["S", "4c", 0.3094, 0.25, 0.2082]], "relaxed_in": "r²SCAN+rVV10", "starting_structure": "a calculated one from the Materials Project"}, "ground_state": {"method": "r²SCAN+rVV10", "program": "dft", "energy_above_hull_meV_per_atom": 0, "magnetic_order": "none"}, "notes_on_the_results": {"notes": ["The same calculation in plain r²SCAN gives a mean of 162.27 eV. Part of that difference is the core's own, and alike in all of the element's crystals.", "The remaining notes are on the crystal's structure and ground state.", "Learned potentials relaxed some other structures of this formula and put them higher, and DFT didn't calculate them, so one may still be lower."]}, "run_times": {"this_property": ["HSE06 single point (20 atoms, 24 k-points): 22 s on 16 vCPUs (AMD EPYC).", "r²SCAN DFPT permittivity and Born charges with their ground state (20 atoms, 48 k-points, further k-points of its own for the field's response): 34 s on 16 vCPUs (AMD EPYC).", "pydefect, image-charge correction: 2 s on 4 vCPUs (Intel Xeon).", "HSE06 ΔSCF core-level binding energy from a ground state and a spin-polarised core-hole run, 3 runs (60 atoms, 8 k-points): 20 to 61 min each on 32 vCPUs, summing to 1.7 h.", "r²SCAN+rVV10 single point (20 atoms, 24 k-points): 11 s on 4 vCPUs (AMD EPYC).", "r²SCAN single point (20 atoms, 24 k-points): 15 s on 4 vCPUs (AMD EPYC).", "r²SCAN ΔSCF core-level binding energy from a ground state and a spin-polarised core-hole run, 3 runs (60 atoms, 8 k-points): 85 to 97 s each on 16 vCPUs (AMD EPYC), summing to 4.5 min.", "Together these used 56 vCPU-hours."]}}